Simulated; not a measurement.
{"formula": "Na2UTeO7", "space_group": "Ama2", "property": "Bader charges", "method": {"name": "r²SCAN, with Bader's analysis of the density", "program": "our DFT code", "known_error": "In our tests on over 100 crystals, our DFT code's and VASP's mean charges of an element differed by 0.01 e in the median, and by about 0.3 e at most, in perchlorates, where our DFT code's match a calculation with all the electrons."}, "notes": ["Sites are numbered by element in the order of the structure's list, and are given only where an element's atoms differ by 0.05 e or more.", "A Bader charge is not an oxidation state: in a salt it's usually smaller, and in an alloy it also counts how the atoms share the space.", "Our own script averages the atoms' charges, and gives any maximum of the density on a bond between two like atoms of a non-metal or metalloid to those atoms.", "The values leave out spin–orbit coupling.", "The remaining notes are on the crystal's structure and ground state.", "Where empty 5f levels set the gap, that in r²SCAN can be far narrower than a hybrid functional's, and we haven't tested it against measurement.", "With spin–orbit coupling a gap in r²SCAN is usually too narrow, so it needn't be nearer the real one than the gap without."], "values": {"mean_charges_e": {"Na": 0.9, "U": 3.06, "Te": 3.49, "O": -1.19}, "charges_of_unlike_sites_e": {"O1": -1.29, "O2": -1.07, "O3": -1.03, "O4": -1.24, "O5": -1.24}, "mean_basin_volumes_Å3": {"Na": 8.7, "U": 14.2, "Te": 8.4, "O": 15.4}}, "structure": {"cell": {"a": 7.534, "b": 10.406, "c": 7.531}, "sites": [["Na", "4a", 0, 0, 0], ["Na", "4b", 0.25, 0.2305, 0.2621], ["U", "4b", 0.25, 0.2373, 0.75], ["Te", "4a", 0, 0, 0.5188], ["O", "4b", 0.25, 0.0532, 0.5262], ["O", "4b", 0.25, 0.1474, 0.964], ["O", "4b", 0.25, 0.3279, 0.5401], ["O", "8c", 0.0175, 0.371, 0.1955], ["O", "8c", 0.0457, 0.3786, 0.8363]], "relaxed_in": "r²SCAN", "starting_structure": "a calculated one from the Materials Project"}, "ground_state": {"method": "r²SCAN", "program": "our DFT code", "energy_above_hull_meV_per_atom": 0, "magnetic_order": "none"}, "run_times": {"this_property": ["Our DFT code, r²SCAN single point with Bader charges (22 atoms, 128 k-points): 63 s on 4 vCPUs (AMD EPYC)."]}}